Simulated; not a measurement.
{"formula": "La2YPd9", "space_group": "P4/mmm", "property": "plasma frequency and Fermi velocity", "method": {"name": "r²SCAN", "program": "The DFT code and BoltzTraP2 26.3.1", "known_error": "In our tests on 28 metals, its plasma frequencies missed the measured ones by 13% in the median and were mostly too high, most of all in the magnets Fe and FeSn, at 1.7 and 2.6 times the measured."}, "notes": ["BoltzTraP2 interpolated the bands from 1524 irreducible k-points. The sums over the Fermi surface are at 300 K, without spin–orbit coupling. The plasma frequency is Drude's, unscreened. All electrons are taken to have one mean free path λ, which isn't calculated. Correlations that make electrons heavier are left out."], "values": {"plasma_frequency_eV": 3.97, "rms_fermi_velocity_1e5_m_per_s": 6.72, "resistivity_times_mean_free_path_1e-16_ohm_m2": 21.9, "lowest_plasma_frequency_eV": 3.32, "highest_plasma_frequency_eV": 4.25, "resistivity_times_mean_free_path_along_best_axis_1e-16_ohm_m2": 19.0, "resistivity_times_mean_free_path_along_worst_axis_1e-16_ohm_m2": 31.3}, "structure": {"cell": {"a": 4.169, "c": 12.481}, "sites": [["La", "2g", 0, 0, 0.3291], ["Y", "1a", 0, 0, 0], ["Pd", "1c", 0.5, 0.5, 0], ["Pd", "2e", 0, 0.5, 0.5], ["Pd", "2h", 0.5, 0.5, 0.3311], ["Pd", "4i", 0, 0.5, 0.1607]], "relaxed_in": "r²SCAN", "starting_structure": "a calculated one from the Alexandria database"}, "ground_state": {"method": "r²SCAN", "program": "dft", "energy_above_hull_meV_per_atom": 1, "magnetic_order": "none"}, "notes_on_the_results": {"notes": ["The plasma frequency is 4.25 eV in the ab plane and 3.32 along c, with a root mean square of 3.97. On their own k-mesh, these sums have 0.24 states per eV and atom at the Fermi level.", "The resistivity times λ is 19.0 × 10⁻¹⁶ Ω m² in the ab plane and 31.3 along c, with a harmonic mean of 21.9."]}, "run_times": {"this_property": ["r²SCAN single point with band energies (12 atoms, 196 k-points, bands at 45 k-points): 15 s on 4 vCPUs (AMD EPYC).", "r²SCAN single point with band energies, 9 runs (12 atoms, 196 k-points): from 12 s (bands at 105 k-points) to 34 s (bands at 612 k-points) on 16 vCPUs (AMD EPYC), summing to 3.9 min.", "BoltzTraP2, band interpolation and Boltzmann transport, 5 runs (12 atoms, 8 bands): from 9 s (45 irreducible k-points) to 31 s (1,524 irreducible k-points) on 4 vCPUs (Intel Xeon), summing to 82 s.", "Together these used 68 vCPU-minutes."]}}